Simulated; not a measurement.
{"fragment": "SiH3F", "formula": "SiH3F", "face": "IrSi(011)", "about": "Part of a network of reactions for the thermal atomic layer deposition of IrSi on itself. The slab was cut from the crystal at rev-vdW-DF2's lattice (a = 5.556, b = 3.295, c = 6.265 Å), and is 7.4 Å thick, with its lowest 50% of atoms held and Si outermost. In rev-vdW-DF2 it had the lowest surface energy, by only 1 to 3%, of 38 endings of 9 low-index faces that aren't polar, each in its smallest cell, at chemical potentials midway between those of the film's equilibria with its two neighbouring solids. In rev-vdW-DF2's tests of this slab with Cl, CO and an adatom, a finer k-mesh than the energies' moved an energy of adsorption by up to 0.03 eV (1.6%), and more held layers by 0.07 eV (4.1%), where the percentages are of those energies' mean size.", "method": "Plane-wave PAW DFT. rev-vdW-DF2 made the structures and vibrations, from starts that learned potentials proposed, and r²SCAN+rVV10, optB88-vdW and RPBE are single points on those structures. optB88-vdW is close kin to rev-vdW-DF2, so their agreement shows little, and RPBE has no dispersion, so it binds large fragments too weakly. A star marks what is adsorbed. Each fragment is alone in its cell on a clean face, where a film that grows is crowded and rough. Energies are electronic, with no zero-point energy unless they say so. The slab is Ir48Si48, with its lowest 48 atoms held, in a cell of 1.57 nm² by 25 Å, with a dipole correction. Its k-mesh is 2×2 shifted for structures and 2×2 shifted for energies, which are extrapolated from a Gaussian smearing of 0.2 eV. Each energy had a search for lower electronic states. rev-vdW-DF2's also tested for a magnet, and the other methods have spin only where it found one. Free molecules and solids were relaxed in rev-vdW-DF2 too, in cells and meshes of their own, and each method has one cutoff for them and the slab. Atoms count as bonded within 1.22 times the sum of their covalent radii plus 0.1 Å, and hollows of different stacking aren't told apart. Wavenumbers are with the slab held still, so by the reduced mass the stretch of a bond to one of its atoms is too low, by up to about half where that atom is much the lighter.", "search": "The learned potential PET-MAD relaxed 40 starts, which were made by bringing the free molecule down onto the face, so a form that lies behind a barrier isn't among them. It then tried 16 changes to the lowest. Another learned potential relaxed 96 more starts. DFT relaxed 5 of the proposed structures.", "known_errors": ["Against 9 binding energies of H, O and small molecules on Ru, Rh and Ir, derived from measurements, the mean absolute error was 0.33 eV (29% of the mean size) in rev-vdW-DF2, 0.49 (43%) in r²SCAN+rVV10, 0.33 (29%) in optB88-vdW and 0.29 (25%) in RPBE. In rev-vdW-DF2, all of them were too strong. RPBE's error is mostly that of NH₃ and two alkanes, which it binds too weakly or not at all. In rev-vdW-DF2, 7 differences between them of over 0.2 eV (0.61 on average) were 25% off, and 100% had the right sign. So rev-vdW-DF2 missed our pass mark (0.2 eV and 25%, with differences under 50% off and 85% right in sign). Trends between faces are barely tested. No measured case had a halogen, a precursor or a large ligand, or was on Mo or a compound.", "A random 75 early fragments were searched again, about three times as hard and from another seed. In rev-vdW-DF2 that found a state over 0.1 eV lower (3% of a mean formation energy) in 6 of them, by at most 0.8 eV. The larger ones among them had had about 50 to 65 starts on PET-MAD, where later ones have 112."], "first_starts_that_became_something_else_on_PET-MAD": {"SiH2F* + H*": 5}, "adsorption_energy_eV": {"reaction": "SiH3F(g) → SiH3F*", "rev-vdW-DF2": -0.29, "r²SCAN+rVV10": -0.37, "optB88-vdW": -0.3, "RPBE": 0.15, "range": "0.52 eV, 187% of their mean size (0.08 eV without RPBE)", "signs": "differ, but only by RPBE's"}, "formation_energy_eV": {"reaction": "HF(g) + SiH4(g) → SiH3F* + H2(g)", "rev-vdW-DF2": -1.39, "r²SCAN+rVV10": -1.52, "optB88-vdW": -1.47, "RPBE": -0.83, "range": "0.69 eV, 53% of their mean size (0.13 eV without RPBE)", "signs": "agree"}, "desorption": {"about": "Whole, by detailed balance with an ideal gas, assuming that every collision sticks with no barrier, on 15 sites a nm². It may react sooner. The adsorbate's atoms vibrate harmonically on a rigid slab, with imaginary modes and those under 50 cm⁻¹ raised to that, which understates the entropy of what is loosely bound.", "°C": [200, 300, 400], "rev-vdW-DF2_zero_point_change_on_adsorbing_eV": 0.01, "free_energy_of_adsorption_at_10_Pa_eV": {"rev-vdW-DF2": [0.77, 0.98, 1.18], "r²SCAN+rVV10": [0.69, 0.9, 1.1], "optB88-vdW": [0.75, 0.96, 1.17]}, "log10_rate_constant_per_s": {"rev-vdW-DF2": [12.2, 12.6, 12.8], "r²SCAN+rVV10": [11.4, 11.9, 12.2], "optB88-vdW": [12.1, 12.5, 12.7], "range": [0.8, 0.7, 0.6]}, "unbound_at_this_structure_or_too_weakly_bound_for_a_rate_in": ["RPBE"]}, "in_rev-vdW-DF2": {"bonded": "no bond to the slab", "bonds_to_the_slab_Å": "none, and the nearest contact is 2.31 Å", "own_bonds_Å": {"F1–Si2": 1.61, "Si2–H3": 1.49, "Si2–H4": 1.51, "Si2–H5": 1.48}, "bader_charge_e": -0.02, "bader_charges_e": {"F1": -0.85, "Si2": 2.8, "H3": -0.65, "H4": -0.66, "H5": -0.65}, "work_function_eV": {"clean": 4.95, "with_it": 5.09}, "largest_move_of_a_slab_atom_Å": 0.02, "wavenumbers_cm-1": "22 31 49 86 103 196 690 721 826 853 884 891 2001 2156 2198", "structure_Å": "F1 0.00 0.00 4.34; Si2 -0.05 -0.05 2.73; H3 -0.90 -1.21 2.32; H4 -0.70 1.23 2.27; H5 1.34 -0.12 2.21"}, "doubts": ["Some of these results are doubtful; see the notes after them."], "notes_on_the_results": {"doubts": ["In DFT 4 of its 5 starts didn't stay whole, and the lowest of those became SiH2F* + H*, so this minimum may be a high and short-lived one, whose energy is no guide to how strongly the face binds it."]}, "run_times": ["a search for a fragment's poses with the learned potential PET-MAD (101 atoms): 232 s on 16 vCPUs (Intel Xeon).", "relaxations with a learned potential, and not DFT (101 atoms): 10 s on one shared H100.", "rev-vdW-DF2 relaxation of a slab, 6 runs (96 to 101 atoms): 55 to 634 s each on 16 vCPUs (AMD EPYC, Intel Xeon).", "rev-vdW-DF2 single point on a slab, with a search for lower electronic states, 3 runs (96 to 101 atoms): 29 to 358 s each on 16 vCPUs (AMD EPYC, Intel Xeon).", "r²SCAN+rVV10 single point on a slab, with a search for lower electronic states, 2 runs (96 to 101 atoms): 116 to 306 s each on 16 vCPUs (AMD EPYC, Intel Xeon).", "optB88-vdW single point on a slab, with a search for lower electronic states, 2 runs (96 to 101 atoms): 31 to 37 s each on 16 vCPUs (AMD EPYC).", "RPBE single point on a slab, with a search for lower electronic states, 2 runs (96 to 101 atoms): 21 to 46 s each on 16 vCPUs (AMD EPYC, Intel Xeon).", "rev-vdW-DF2 force constants of an adsorbate by finite differences in the DFT code (101 atoms): 472 s on 16 vCPUs (AMD EPYC)."]}